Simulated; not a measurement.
{"formula": "NaCdAsO4", "space_group": "Pnma", "property": "band gap under pressure", "method": {"name": "r²SCAN, from cells of slightly less and more volume with the shape and atoms relaxed, at 0 K", "program": "dft", "known_error": "In our tests of r²SCAN on nine mostly stiff crystals without moments, the gap's dE/d ln V was on average 1.0 eV from the measured one and its dE/dP 7 meV per GPa, though a soft crystal's error per GPa can be many times that."}, "notes": ["The remaining notes are on the crystal's structure and ground state.", "The gap in r²SCAN is typically 20 to 30% too narrow, by our tests."], "structure": {"cell": {"a": 11.174, "b": 6.562, "c": 5.226}, "sites": [["Na", "4a", 0, 0, 0], ["Cd", "4c", 0.2182, 0.25, 0.4889], ["As", "4c", 0.3996, 0.25, 0.9348], ["O", "4c", 0.0402, 0.25, 0.6858], ["O", "4c", 0.3964, 0.25, 0.2559], ["O", "8d", 0.1714, 0.5486, 0.2934]], "relaxed_in": "r²SCAN", "starting_structure": "a measured one from the Crystallography Open Database"}, "values": {"gap_slope_with_pressure_meV_per_GPa": 33.6, "gap_slope_with_log_volume_eV": -2.71, "least_direct_gap_slope_with_log_volume_eV": -2.71, "hydrostatic_bulk_modulus_GPa": 80.5}, "ground_state": {"method": "r²SCAN", "program": "dft", "energy_above_hull_meV_per_atom": 0, "band_gap_eV": 2.92, "magnetic_order": "none"}, "notes_on_the_results": {"notes": ["With 2% less and more volume (steps of 0.02 in ln V), and the shape and atoms relaxed, the pressure changes by +1.68 and −1.54 GPa, which is a bulk modulus of 80.5 GPa. Each 1% of volume changes a by 0.37%, b by 0.33% and c by 0.30%.", "The r²SCAN gap changes by +52 meV when squeezed and by −56 meV when stretched, so dE/d ln V is −2.71 eV and dE/dP is 33.6 meV per GPa.", "The gap stays direct, so the least direct gap has nearly the same slope."]}, "run_times": {"this_property": ["r²SCAN relaxation in a fixed cell, 6 runs (28 atoms, 108 k-points): from 7 s (1 step) to 36 s (5 steps) on 16 vCPUs, summing to 2.1 min.", "r²SCAN single point with band energies, 3 runs (28 atoms, 24 k-points, bands at 28 k-points): 6 to 16 s each on 16 vCPUs, summing to 30 s.", "Together these used 42 vCPU-minutes."]}}